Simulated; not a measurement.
{"formula": "LiSrN", "space_group": "Pnma", "property": "refractive index and optical absorption", "method": {"name": "r²SCAN by independent particles, moved to HSE06's gap, without excitons, local fields, phonons or spin–orbit coupling", "program": "dft", "known_error": "In our tests on 54 crystals with direct gaps over 1.2 eV, it missed the refractive index measured below the gap by 3% on average, while Abbe numbers were about a quarter too high, and absorption near the edge was often only half the measured."}, "notes": ["The onsets share the error of HSE06's gap. In our tests on 150 semiconductors to which it gave 1 to 4 eV, HSE06 missed the measured gap by 0.3 eV on average, and was up to about 1 eV too narrow in ionic ones.", "The remaining notes are on the crystal's structure and ground state.", "The gap in r²SCAN is typically 20 to 30% too narrow, by our tests."], "caution": "Some of these results are doubtful; see the notes after them.", "values": {"refractive_index_at_long_wavelengths": 2.34, "electronic_permittivity": 5.49, "refractive_index_at_589_nm": 2.67, "refractive_index_at_589_nm_by_polarisation": {"along a": 2.62, "along b": 2.75, "along c": 2.64}, "birefringence_at_long_wavelengths": 0.039, "birefringence_at_589_nm": 0.134, "abbe_number": null, "onset_of_direct_absorption_at_1_per_μm_eV": 2.15, "onset_above_band_gap_eV": 0.52, "onset_of_direct_absorption_at_10_per_μm_eV": 2.94, "direct_absorption_at_589_nm_per_μm": 0.49, "efficiency_of_an_ideal_solar_cell_0.5_μm_thick_by_direct_absorption_percent": 13.9}, "structure": {"cell": {"a": 9.124, "b": 3.762, "c": 5.779}, "sites": [["Li", "4c", 0.0367, 0.25, 0.076], ["Sr", "4c", 0.1587, 0.25, 0.5218], ["N", "4c", 0.4155, 0.25, 0.7271]], "relaxed_in": "r²SCAN", "starting_structure": "a calculated one from the Alexandria database"}, "ground_state": {"method": "r²SCAN", "program": "dft", "energy_above_hull_meV_per_atom": 0, "magnetic_order": "none"}, "notes_on_the_results": {"notes": ["Every transition is moved up by 0.49 eV, which makes the least direct gap 1.66 eV, as in HSE06. The band gap in HSE06 is 1.63 eV, and without phonons nothing is absorbed between the two.", "The transition across r²SCAN's least direct gap, at Γ, is forbidden or nearly so: its Kane energy 2|p|²/m is under 0.01 eV. The first transition at that point whose mean Kane energy is 1 eV or more lies 0.44 eV higher.", "Direct absorption that is under 1 per μm, but can still matter in a thick piece, begins at the least direct gap of 1.66 eV.", "Some polarisation reaches 1 per μm at 2.10 eV, and at 2.45 eV all of them do, a spread of 0.36 eV. By axis, it is first reached at 2.45 eV along a, 2.10 eV along b and 2.30 eV along c.", "Up to 9 eV, the mean ε₂, smoothed by 0.1 eV, has peaks of 8.9 at 4.0 eV and 8.8 at 4.6 eV.", "Light of 589 nm lies above the direct gap, so the index there is the real part of a complex one, which we haven't tested and which can change fast with the wavelength. The mean index rises by 0.2386 from 656 to 486 nm, for an Abbe number of 7.0, which doesn't count, since the crystal absorbs at or near those wavelengths.", "Sunlight (AM1.5G) offers 24.6 mA/cm² above the band gap of 1.63 eV, of which a film 500 nm thick on a mirror, with no reflection at its front, absorbs 11.5. With only the radiative loss of a perfect absorber with that gap, a film's efficiency would be 13.9%."]}, "run_times": {"this_property": ["HSE06 single point with band energies (12 atoms, 105 k-points, bands at 7 k-points): 18 s on 16 vCPUs (Intel Xeon).", "r²SCAN single point with independent-particle optics (12 atoms, 96 k-points, 97 bands, k·p interpolation between the k-points): 56 s on 4 vCPUs (Intel Xeon).", "r²SCAN single point with independent-particle optics (12 atoms, 96 k-points, 1 k-point for the optics, 37 empty bands): 16 s on 4 vCPUs (Intel Xeon).", "Together these used 9.6 vCPU-minutes."]}}